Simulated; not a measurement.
{"formula": "RbCu2Br2Cl", "space_group": "Cmcm", "property": "refractive index and optical absorption", "method": {"name": "r²SCAN+rVV10 by independent particles, moved to HSE06's gap, without excitons, local fields, phonons or spin–orbit coupling", "program": "dft", "known_error": "In our tests on 54 crystals with direct gaps over 1.2 eV, it missed the refractive index measured below the gap by 3% on average, while Abbe numbers were about a quarter too high, and absorption near the edge was often only half the measured."}, "notes": ["The onsets share the error of HSE06's gap. In our tests on 80 compounds of Cu or Ag, HSE06 missed the measured gap by 0.35 eV on average, and was usually too narrow.", "The remaining notes are on the crystal's structure and ground state.", "r²SCAN binds monovalent Cu in halides too weakly against divalent Cu and the metal, by 0.3 to 0.5 eV for each Cu atom in our tests against measurement. So it makes the real CuCl, CuBr and CuI unstable, and halides with less Cu too stable.", "r²SCAN+rVV10 puts Cu's and Ag's filled d levels too high, so such a compound's gap is typically 1 to 2 eV too narrow, and can close."], "values": {"refractive_index_at_long_wavelengths": 1.84, "electronic_permittivity": 3.39, "refractive_index_at_589_nm": 1.88, "refractive_index_at_589_nm_by_polarisation": {"along a": 1.88, "along b": 1.87, "along c": 1.9}, "birefringence_at_long_wavelengths": 0.023, "birefringence_at_589_nm": 0.025, "abbe_number": 29, "onset_of_direct_absorption_at_1_per_μm_eV": 3.77, "onset_above_band_gap_eV": 0.29, "onset_of_direct_absorption_at_10_per_μm_eV": 5.12, "direct_absorption_at_589_nm_per_μm": 0, "efficiency_of_an_ideal_solar_cell_0.5_μm_thick_by_direct_absorption_percent": 0.7}, "structure": {"cell": {"a": 9.926, "b": 12.252, "c": 5.146}, "sites": [["Rb", "4c", 0, 0.2054, 0.25], ["Cu", "8e", 0.3339, 0, 0], ["Br", "8g", 0.2102, 0.8679, 0.25], ["Cl", "4c", 0, 0.6039, 0.25]], "relaxed_in": "r²SCAN+rVV10", "starting_structure": "a calculated one from the Alexandria database"}, "ground_state": {"method": "r²SCAN+rVV10", "program": "dft", "energy_above_hull_meV_per_atom": 28, "magnetic_order": "none"}, "notes_on_the_results": {"notes": ["Every transition is moved up by 1.36 eV, which makes the least direct gap 3.48 eV, as in HSE06. That is also its band gap.", "The transition across r²SCAN+rVV10's least direct gap, at Γ, is weak: its Kane energy 2|p|²/m is 0.34 eV, as a mean over polarisations (0.00 along a, 0.00 along b and 1.0 along c). No transition at that point up to 3.0 eV higher has a mean Kane energy of 1 eV.", "Some polarisation reaches 1 per μm at 3.52 eV, and at 3.93 eV all of them do, a spread of 0.41 eV. By axis, it is first reached at 3.78 eV along a, 3.93 eV along b and 3.52 eV along c.", "Up to 10 eV, the mean ε₂, smoothed by 0.1 eV, has peaks of 1.7 at 5.7 eV and 5.5 at 9.5 eV."]}, "run_times": {"this_property": ["HSE06 single point with band energies (12 atoms, 45 k-points, bands at 5 k-points): 13 s on 16 vCPUs (AMD EPYC).", "r²SCAN+rVV10 single point with independent-particle optics (12 atoms, 54 k-points, 125 bands, k·p interpolation between the k-points): 28 s on 4 vCPUs (AMD EPYC).", "r²SCAN+rVV10 single point with independent-particle optics (12 atoms, 54 k-points, 1 k-point for the optics, 22 empty bands): 18 s on 4 vCPUs (AMD EPYC).", "Together these used 6.5 vCPU-minutes."]}}